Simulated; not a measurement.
{"material": "amorphous Hf₆₃Si₃₇ oxide", "nominal_atomic_percent": {"Hf": 21.0, "O": 66.67, "Si": 12.33}, "how_its_cells_were_made": "The learned potential PET-MAD-S 1.6 cooled 6 melts of about 100 atoms (starting temperature 4000 to 4500 K) at 87 to 99 K/ps, with its pressure corrected to DFT's, to 45% of their starting temperature, and then to 300 K in a few ps. VASP, in r²SCAN+rVV10 without spin, then relaxed each glass's atoms and volume at 0 K. Springs kept the hot anions from pairing. So fast a quench leaves more disorder than a real glass has, and the composition may really crystallise or unmix.", "cells": 6, "density": {"method": "The volume that VASP's r²SCAN+rVV10 gave after the learned potential's quench.", "known_error": "It was 4% from the measured density (root mean square) in 45 oxide glasses and dense films.", "g_per_cm3": 6.68}, "thermal_conductivity": {"method": "Calculated by the harmonic theory of Allen and Feldman, in r²SCAN+rVV10 without spin, by our plane-wave PAW DFT code. That relaxed each cell's atoms again at its volume, to 0.003 eV/Å, and found its force constants by perturbation theory, at 500 eV and Γ. They were interpolated to 4×4×4 wavevectors, with the long-ranged forces of the Born charges. A mode's diffusivity sums its couplings to the others by the heat flux, and we gave that sum's delta function a Gaussian's standard deviation of 1.2 to 1.3 meV, which is four spacings of the lower half of the modes. The modes have Bose–Einstein statistics, and the structure is frozen at every temperature. Anharmonicity, the long free paths of sound waves, any electrons' heat and a film's interfaces are left out.", "known_error": "It usually reads low, and it failed its check on films. For about 55 bulk oxide glasses at room temperature, it gave a median 0.8 of the measured value, and 0.65 to 1.1 for eight in ten. About a quarter of those were measured as diffusivities, which we multiplied by our own heat capacities. For 19 oxide and nitride films the median was 0.8 too, but that range was 0.5 to 1.6, and it predicted the changes between one laboratory's films no better than assuming none. In–Zn and In–Ga–Zn oxides read 0.45 to 0.75, and no oxide of Hf or Zr could be checked. Other temperatures are nearly unchecked, and the cold values can be much lower still, as Si₃N₄'s was at 100 K.", "numerical_tests": "In tests on three to fourteen oxide cells each, other k-points, a higher cutoff or HSE06 moved the value at 300 K by under 2%. Twice the atoms moved Al₂O₃'s by 2%, and SiO₂'s by −1 ± 8%. VASP's force constants, with our own sum, agreed within 3% in two cells.", "cautions": ["Some of these results are doubtful; see the notes after them."], "at_300_k_w_per_m_k": 0.661, "its_standard_error_over_the_cells": 0.03, "by_cell_at_300_k_w_per_m_k": {"1": 0.626, "2": 0.64, "3": 0.561, "4": 0.72, "5": 0.738, "6": 0.683}, "thermal_diffusivity_at_300_k_mm2_per_s": 0.295, "by_temperature_w_per_m_k": {"100 K": 0.342, "150 K": 0.46, "200 K": 0.548, "250 K": 0.613, "300 K": 0.661, "400 K": 0.726, "500 K": 0.765, "600 K": 0.789}, "notes_on_the_results": {"cautions": ["In cell 5, some interpolated modes away from Γ are imaginary, and are left out.", "In cell 5, halving or doubling the Gaussian changes the value at 300 K by 12%.", "In cell 5, halving or doubling the Gaussian changes the value at 100 K by 24%."]}}, "minimum_thermal_conductivity": {"method": "Cahill and Pohl's formula, for comparison, with the speeds of sound from Voigt's averages of VASP's r²SCAN+rVV10 elastic constants. For those a learned potential proposed how the ions follow a strain.", "known_error": "For about 75 oxides and nitrides, the value at 300 K was a median 1.0 times the measured one, and 0.7 to 1.6 for eight in ten. Such cells' Young's moduli average about a fifth under the measured ones, so the speeds are probably a tenth low.", "longitudinal_and_transverse_speeds_km_per_s": [4.62, 2.54], "at_300_k_w_per_m_k": 0.89, "at_high_temperature_w_per_m_k": 0.98}, "thermodynamics": {"method": "Our harmonic sums over the same r²SCAN+rVV10 modes of our DFT code, at constant volume.", "known_error": "They weren't checked against measurements. They leave out anharmonicity, expansion, the glass transition and the configurational entropy.", "heat_capacity_j_per_g_k": {"100 K": 0.137, "150 K": 0.204, "200 K": 0.259, "250 K": 0.302, "300 K": 0.336, "400 K": 0.382, "500 K": 0.411, "600 K": 0.43}, "vibrational_entropy_at_300_k_j_per_k_and_mole_of_atoms": 18.1, "zero_point_energy_mev_per_atom": 81.0}, "vibrations": {"method": "Our sums over the same harmonic r²SCAN+rVV10 modes and Allen–Feldman diffusivities of our DFT code, with the cells pooled. A participation ratio is 1 where all atoms share a mode's energy equally.", "known_error": "They weren't checked against measurements. In four cells of various glasses, VASP's wavenumbers agreed within about 5 cm⁻¹ (root mean square). So small a cell describes the lowest band poorly, and overstates a localised mode's participation ratio.", "columns": ["per cent of the modes", "their mean diffusivity in mm²/s", "per cent of the conductivity at 300 K", "their mean participation ratio at Γ", "per cent of the infrared intensity at Γ, by the Born charges of every cell"], "by_wavenumber_per_cm": {"0 to 100": [9.0, 0.543, 23.6, 0.21, 0.6], "100 to 200": [16.3, 0.338, 25.8, 0.3, 3.7], "200 to 300": [14.1, 0.257, 15.7, 0.37, 9.0], "300 to 400": [12.9, 0.24, 12.1, 0.33, 12.9], "400 to 500": [11.7, 0.223, 8.8, 0.3, 13.0], "500 to 600": [10.7, 0.225, 6.8, 0.28, 14.2], "600 to 700": [6.2, 0.247, 3.6, 0.21, 7.5], "700 to 800": [4.6, 0.157, 1.3, 0.14, 6.6], "800 to 900": [4.1, 0.121, 0.7, 0.1, 7.9], "900 to 1000": [5.0, 0.148, 0.8, 0.12, 10.9], "1000 to 1100": [4.0, 0.168, 0.6, 0.1, 9.6], "1100 to 1200": [1.4, 0.162, 0.1, 0.05, 4.0]}}, "dielectric_response": {"method": "Perturbation theory in r²SCAN+rVV10 by our DFT code, on a shifted 2×2×2 mesh, with the ions' part from the harmonic modes at Γ. One soft mode can dominate that part in a cell, so these are medians over every cell.", "known_error": "These weren't themselves checked against measurements. In 356 oxide cells both constants were a median 2% above those of a method in VASP, whose static constant erred by about 25% against measured oxides. That one was 1.6 to 1.8 times too high for five of nine films with much La or Zr, and only 0.4 to 0.6 of the four highest measured constants, those of Nb₂O₅, SrTa₂O₆, LaLuO₃ and a bismuth borate.", "electronic_dielectric_constant": 3.52, "static_dielectric_constant": 13.0, "mean_born_charges_e": {"Hf": 4.78, "O": -2.16, "Si": 3.53}}, "run_times": ["r²SCAN+rVV10 relaxation, perturbation theory with a field and Allen–Feldman sums in our DFT code, 6 runs (99 to 102 atoms): 647 to 794 s each on 16 vCPUs (AMD EPYC)."]}